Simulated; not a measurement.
{"formula": "V6Si5", "space_group": "Ibam", "property": "Raman spectrum", "method": {"name": "harmonic modes at Γ, from force constants by displacements in r²SCAN", "program": "The DFT code, with our own scripts for the modes and their symmetries", "known_error": "In our tests on 8 metals, half of 23 measured Raman lines were met within 2.1%, but three were 13 to 15% off."}, "notes": ["Only a few kinds of bond are examined in naming a mode's motion, so it may also stretch others.", "The lines' areas aren't calculated.", "Scattering by magnons is left out.", "The k-points can move a metal's low modes far: in our tests a denser mesh raised one by half in one metal, and made a large imaginary one real in another.", "The remaining notes are on the crystal's structure and ground state.", "r²SCAN can give a metal moments that are too large, or that the real one lacks, and can choose the wrong order."], "caution": "Some of these results are doubtful; see the notes after them.", "structure": {"cell": {"a": 7.46, "b": 15.864, "c": 4.806}, "sites": [["V", "8g", 0, 0.3107, 0.25], ["V", "8j", 0.116, 0.1429, 0], ["V", "8j", 0.2466, 0.4349, 0], ["Si", "4a", 0, 0, 0.25], ["Si", "8j", 0.0898, 0.5635, 0], ["Si", "8j", 0.2013, 0.7862, 0]], "relaxed_in": "r²SCAN", "starting_structure": "a measured one from the Crystallography Open Database"}, "values": {"lines_allowed_by_symmetry": 33, "strongest_line_cm-1": null, "strongest_line_percent_of_area": null, "strongest_line_efficiency_1e-9_per_cm_per_sr": null, "total_efficiency_1e-9_per_cm_per_sr": null, "lines": [{"frequency_cm-1": 150, "symmetry": "B3g", "kinetic_energy_and_motion": "V 59%, Si 41%"}, {"frequency_cm-1": 163, "symmetry": "B3g", "kinetic_energy_and_motion": "V 86%"}, {"frequency_cm-1": 173, "symmetry": "B1g", "kinetic_energy_and_motion": "V 72%, Si 28%"}, {"frequency_cm-1": 181, "symmetry": "Ag", "kinetic_energy_and_motion": "V 77%, Si 23%"}, {"frequency_cm-1": 186, "symmetry": "B2g", "kinetic_energy_and_motion": "V 62%, Si 38%"}, {"frequency_cm-1": 189, "symmetry": "B2g", "kinetic_energy_and_motion": "V 67%, Si 33%"}, {"frequency_cm-1": 189, "symmetry": "B1g", "kinetic_energy_and_motion": "V 99%"}, {"frequency_cm-1": 191, "symmetry": "Ag", "kinetic_energy_and_motion": "V 98%"}, {"frequency_cm-1": 201, "symmetry": "B3g", "kinetic_energy_and_motion": "V 70%, Si 30%"}, {"frequency_cm-1": 217, "symmetry": "B1g", "kinetic_energy_and_motion": "V 87%"}, {"frequency_cm-1": 223, "symmetry": "Ag", "kinetic_energy_and_motion": "V 87%"}, {"frequency_cm-1": 228, "symmetry": "B3g", "kinetic_energy_and_motion": "V 69%, Si 31%"}, {"frequency_cm-1": 239, "symmetry": "B2g", "kinetic_energy_and_motion": "V 74%, Si 26%"}, {"frequency_cm-1": 262, "symmetry": "B1g", "kinetic_energy_and_motion": "V 78%, Si 22%"}, {"frequency_cm-1": 273, "symmetry": "B2g", "kinetic_energy_and_motion": "Si 96%; stretches V–Si"}, {"frequency_cm-1": 276, "symmetry": "B3g", "kinetic_energy_and_motion": "Si 65%, V 35%; stretches V–Si"}, {"frequency_cm-1": 281, "symmetry": "Ag", "kinetic_energy_and_motion": "V 90%"}, {"frequency_cm-1": 297, "symmetry": "B1g", "kinetic_energy_and_motion": "V 85%, Si 15%"}, {"frequency_cm-1": 302, "symmetry": "B2g", "kinetic_energy_and_motion": "Si 74%, V 26%; stretches V–Si"}, {"frequency_cm-1": 315, "symmetry": "B1g", "kinetic_energy_and_motion": "V 63%, Si 37%"}, {"frequency_cm-1": 317, "symmetry": "Ag", "kinetic_energy_and_motion": "V 57%, Si 43%"}, {"frequency_cm-1": 350, "symmetry": "Ag", "kinetic_energy_and_motion": "V 53%, Si 47%; stretches V–Si"}, {"frequency_cm-1": 370, "symmetry": "B2g", "kinetic_energy_and_motion": "V 67%, Si 33%; stretches V–Si"}, {"frequency_cm-1": 375, "symmetry": "B3g", "kinetic_energy_and_motion": "V 67%, Si 33%; stretches V–Si"}, {"frequency_cm-1": 376, "symmetry": "B1g", "kinetic_energy_and_motion": "V 61%, Si 39%; stretches V–Si"}, {"frequency_cm-1": 392, "symmetry": "B3g", "kinetic_energy_and_motion": "Si 88%; stretches V–Si"}, {"frequency_cm-1": 393, "symmetry": "B1g", "kinetic_energy_and_motion": "Si 81%, V 19%; stretches V–Si"}, {"frequency_cm-1": 408, "symmetry": "Ag", "kinetic_energy_and_motion": "Si 88%; stretches V–Si"}, {"frequency_cm-1": 454, "symmetry": "Ag", "kinetic_energy_and_motion": "Si 96%; stretches V–Si"}, {"frequency_cm-1": 454, "symmetry": "B1g", "kinetic_energy_and_motion": "Si 94%; stretches V–Si"}, {"frequency_cm-1": 499, "symmetry": "B1g", "kinetic_energy_and_motion": "Si 94%; stretches Si–Si and V–Si"}, {"frequency_cm-1": 511, "symmetry": "B1g", "kinetic_energy_and_motion": "Si 77%, V 23%; stretches V–Si"}, {"frequency_cm-1": 515, "symmetry": "Ag", "kinetic_energy_and_motion": "Si 78%, V 22%; stretches V–Si"}], "optical_modes_by_where_symmetry_allows_them": {"Raman": "9Ag + 11B1g + 6B2g + 7B3g", "infrared": "6B1u + 9B2u + 10B3u", "neither Raman nor infrared": "5Au"}}, "ground_state": {"method": "r²SCAN", "program": "dft", "energy_above_hull_meV_per_atom": 6, "magnetic_order": "ferrimagnetic"}, "notes_on_the_results": {"notes": ["In r²SCAN the crystal has no gap, so any laser would be in resonance.", "A separate calculation of its harmonic spectrum, by frozen waves, found no imaginary mode at its own wavevectors."]}, "run_times": {"this_property": ["r²SCAN finite-difference Γ-point phonons with their ground state (22 atoms, 320 k-points, spin-polarised): 55 min on 16 vCPUs (AMD EPYC)."]}}